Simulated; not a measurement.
{"formula": "EuZn2Sn2", "space_group": "P2_1/m", "property": "Mössbauer parameters", "of": {"nucleus": "151Eu"}, "method": {"name": "r²SCAN", "program": "dft", "known_error": "In our tests its isomer shifts missed 26 measured ones by 1.3 mm/s on average, of a range of 14."}, "notes": ["The parameters are for atoms at rest. Velocities are for the γ ray of 21.54 keV. The coupling is eQVzz, for the ground level's tabulated quadrupole moment Q of +903 mb (Stone, IAEA, INDC(NDS)-0833, 2021).", "The isomer shift is against EuF₃, from the density at the nucleus by a straight line that is fitted to the measured shifts of 26 sites. It spreads the shifts of Eu(II) about half as widely again as they are measured. For Eu(III) it has held only in oxides and a fluoride. Beside Cl and Br, r²SCAN left that ion partly divalent, and its shift 4 mm/s too low. We haven't compared this nucleus's calculated couplings with measured ones.", "Spin–orbit coupling is left out, which can move the gradients at and beside Eu and Sn. In our tests it moved some heavy elements' by next to nothing, and Bi's in Bi₂Se₃ by over half.", "The gradients are those of the magnetic state, whose order, uneven filling of the orbitals or slight distortion can give a site a gradient or an asymmetry that the structure's symmetry forbids.", "In a metal, Eu that is really trivalent or of intermediate valence can come out too nearly divalent, with a shift that is several mm/s too low.", "The remaining notes are on the crystal's structure and ground state.", "r²SCAN puts Eu's filled 4f levels too high, which narrows the gap of a compound of divalent Eu or closes it, and its volume can be 5% too small.", "r²SCAN can choose the wrong magnetic order in a metal."], "caution": "The crystal's structure or ground state is in some doubt; see the notes after the results.", "structure": {"cell": {"a": 4.664, "b": 4.506, "c": 11.212, "beta": 90.95}, "sites": [["Eu", "2e", 0.2264, 0.25, 0.2474], ["Zn", "2e", 0.2501, 0.25, 0.6386], ["Zn", "2e", 0.7987, 0.25, 0.9978], ["Sn", "2e", 0.2976, 0.25, 0.8694], ["Sn", "2e", 0.7471, 0.25, 0.5032]], "relaxed_in": "r²SCAN", "starting_structure": "a calculated one from the Materials Project"}, "values": {"sites": {"Eu": {"isomer_shift_mm_per_s": -12.4, "quadrupole_coupling_mm_per_s": 3.69, "Vzz_1e21_V_per_m2": 2.94, "asymmetry": 0.35, "Vzz_axis": "along c"}}}, "ground_state": {"method": "r²SCAN", "program": "dft", "energy_above_hull_meV_per_atom": 11, "magnetic_order": "antiferromagnetic", "kind_of_order_is_decided_in_this_method": false}, "notes_on_the_results": {"notes": ["No hyperfine field is given, since in our tests at Eu and Gd its contact part was 3 to 8 times the whole measured field.", "The remaining notes are on the crystal's structure and ground state.", "The magnetic order is undecided, since the lowest states are too close to rank with confidence."]}, "run_times": {"this_property": ["r²SCAN single point with electric field gradients, 2 runs (20 atoms, spin-polarised): 73 s (216 k-points) and 2.1 min (392 k-points) on 16 vCPUs (AMD EPYC)."]}}